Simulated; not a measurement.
{"formula": "GaN", "space_group": "P6_3mc", "property": "point defect", "of": {"defect": "Ba on Ga's site"}, "method": {"name": "HSE06 supercell at one k-point, with the atoms relaxed from where r²SCAN left them after a search in PBEsol, and corrected for its size, with r²SCAN's changes of energy in a larger supercell of 140 atoms", "program": "VASP 6.6.1, with our DFT code for the band gap and the permittivities, and pydefect 0.10.1 for the correction", "known_error": "This sort of defect wasn't checked systematically, but donors' levels deeper than 0.1 eV were 0.3 eV from measured ones on average, and anion vacancies' 0.5 eV; it binds localised holes less deeply than our study in r²SCAN, by up to 2 eV in the widest gaps; those tests had no larger supercell and no relaxation in the hybrid. This method failed a later check on impurities of many sorts, though it would have passed without the cases in Ge. It missed 11 of 52 measured levels, and we allowed at most a fifth. With each missed one put at a band edge, it was off by 17% of the gap on average, and a guess of mid-gap by 24%. That leaves out 54 more, which it hadn't settled or hadn't been run for. Of the 33 in hosts other than Ge it missed 2, and was off by 9%, against that guess's 24%."}, "notes": ["Charges from +3 to −1 were calculated, in a supercell of 72 atoms whose images lie 9.5 Å apart. There, at one mean-value k-point, away from Γ, VASP relaxed 22 defect structures with PBEsol, and then, with r²SCAN, the best at each charge that the defect held. A relaxation stops, often at its first step in the second functional, once it is predicted to gain under 4 meV more in the first or 8 meV in the second, and that gain is counted. One that runs out of steps may have up to 50 meV left. The size correction (after Kumagai and Oba) uses a static permittivity of 9.6 to 10.6 by axis.", "Each charge's spin was chosen at a k-point that splits degenerate levels, and in PBEsol unless another came close there, so a higher one may be the true one. Only the nearest neighbours are listed, so longer bonds may be left out.", "The remaining notes are on the crystal's structure and ground state.", "The gap in r²SCAN is typically 20 to 30% too narrow, by our tests."], "caution": "Some of these results are doubtful; see the notes after them.", "structure": {"cell": {"a": 3.183, "c": 5.183}, "sites": [["Ga", "2b", "1/3", "2/3", 0], ["N", "2b", "1/3", "2/3", 0.3768]], "relaxed_in": "r²SCAN", "starting_structure": "a calculated one from the Materials Project"}, "values": {"host_band_gap_eV": 3.2, "stable_charges": [1, 0, -1], "further_charges_may_be_stable": true, "transition_levels": [{"charges": "+1/0", "above_valence_band_eV": 0.35, "below_conduction_band_eV": 2.84}, {"charges": "0/-1", "above_valence_band_eV": 1.23, "below_conduction_band_eV": 1.97}], "capture_of_a_carrier": {"charge_before": 0, "captures": "electron", "zero_phonon_line_eV": 1.97, "relaxation_energy_eV": 0.65, "mean_phonon_energy_meV": 52, "huang_rhys_factor": 12.6, "classical_barrier_to_nonradiative_capture_eV": 0.67, "emission_peak_if_radiative_eV": 1.32, "emission_width_at_300_K_eV": 0.5}}, "ground_state": {"method": "r²SCAN", "program": "our DFT code", "energy_above_hull_meV_per_atom": 0, "magnetic_order": "none"}, "notes_on_the_results": {"notes": ["VASP then relaxed the perfect cell and six of the defect's structures in HSE06, on the same lattice. The perfect cell's atoms hardly moved. The valence-band top is the perfect cell's highest level, moved by r²SCAN's step from its k-point to the true top, and the gap of 3.2 eV is HSE06's by our DFT code.", "A charge of +2 isn't counted, since in r²SCAN the last carrier at +2 lies on the host, and is repelled by the defect.", "With r²SCAN, VASP also relaxed the states that are stable or nearly so in a larger supercell, of 140 atoms whose images lie 12.2 Å apart, and corrected them likewise. That changed their energies by −0.13 eV at +2, −0.14 eV at +1, −0.42 eV at 0 and −0.49 eV at −1. HSE06 wasn't run in that cell, and its energies at those charges are given the same changes. A still larger cell might move a level by up to as much again, either way.", "As the Fermi level rises through the gap, the defect's charge seems to go from +2 to +1, then 0, then −1. (+2/+1) isn't settled, and came out 0.19 eV above the valence-band top and 3.01 eV below the conduction-band bottom. (+1/0) lies 0.35 eV above the valence-band top and 2.84 eV below the conduction-band bottom. (0/−1) lies 1.23 eV above the valence-band top and 1.97 eV below the conduction-band bottom.", "Counting from the valence-band top, the study from r²SCAN's energies, in the same gap, has (+2/+1) at 0.21 eV; (+1/0) unsettled at 0.65 eV; (0/−1) at 1.16 eV. That study's energy at a charge of 0 isn't plain r²SCAN's, whose self-interaction tends to spread a carrier. The trapped hole's energy is taken from its orbital, as calculated in the same structure without that carrier. Not all of that study's levels are settled.", "At a charge of −1, it has 4 N at 2.40 to 2.48 Å, where Ga had 4 N at 1.95 Å, and one N atom has moved 0.7 Å away from the defect's site. At a charge of 0, with one unpaired electron and 58% of the atoms' spin on one N, it has 4 N at 2.35 to 2.45 Å, where Ga had 4 N at 1.95 Å. At a charge of +1, with two unpaired electrons and 61% of the atoms' spin on two N, it has 4 N at 2.40 to 2.45 Å, where Ga had 4 N at 1.95 Å. At a charge of +2, with one unpaired electron and 78% of the atoms' spin on three N, it has 4 N at 2.39 to 2.45 Å, where Ga had 4 N at 1.95 Å.", "The defect's own relaxation in HSE06 gained 0.11 eV at +3, 0.09 eV at +2, 0.13 eV at +1, 0.05 eV at 0 and 0.03 eV at −1. With self-interaction taken out, the study in r²SCAN traps a hole 1.16 eV from the valence-band top, at a charge of 0. Methods can differ by half an eV or more on such a carrier, even on one structure.", "At a charge of 0 the defect can capture an electron from the conduction-band bottom, which frees 1.97 eV. The atoms then move, by 4.2 amu^½ Å in mass-weighted distance, and give 0.65 eV to phonons, so the emission peaks at 1.32 eV. Of that relaxation, 0.17 eV is the correction for the cell's size, mostly for the ions' polarisation beyond it. The motion and its forces are only those within the cell. By the forces that set off that motion, the phonons' mean energy is 52 meV, and so the Huang–Rhys factor is 13. That makes the band 0.43 eV wide at half its height in the cold, and 0.50 eV at 300 K. The two states' parabolas cross 0.67 eV up, which is the classical barrier to capture without light. Any error in HSE06's gap passes into these energies. Stiff modes rule the phonons' mean energy, so the Huang–Rhys factor is a lower bound. In our one test, HSE06 put the emission of C in GaN 0.6 eV too low.", "That near the valence-band top, and at so high a charge, (+2/+1) may not lie in the gap at all, given the error of the correction for the cell's size.", "HSE06 often makes so wide a gap too narrow, by a few tenths of an eV or, in the widest, by over 2 eV, so levels may lie further from one edge or both than is given, and one just inside the true gap may be missed.", "The functionals r²SCAN, HSE06 and DD-RSH-CAM agree that this defect can turn positive (a donor level) or negative (an acceptor level), and that it is stable at a charge of +1, 0 and −1. A level counts here however deep it is, and needn't dope the crystal. Further charges may be stable in each. Of the levels that can be compared, (+1/0) differs most: HSE06 and DD-RSH-CAM put it 11% and 25% of the way up their gaps, and differ by 14% of the gap. Levels that aren't settled in r²SCAN are left out of this comparison, and the functionals may differ more on those. These results aren't independent: each hybrid starts from r²SCAN's structures and spins and tries no other charge, and r²SCAN takes HSE06's band edges.", "Across a series of dopants on Ga's site in this crystal, r²SCAN, HSE06 and DD-RSH-CAM mostly agree on the trend of the levels that all three give as values. Among 13 dopants, 24 pairs of those levels have the same charges and lie at least 5% of the gap apart in some functional, and all three put 23 of these pairs in the same order. That leaves out any level that one of them doesn't settle, on which they may agree less. On whether a dopant can turn positive, negative, both or neither anywhere in the gap, they agree for 11 of the 13 whose stable charges all three give."]}, "run_times": {"this_property": ["Our DFT code, r²SCAN single point (4 atoms, 245 k-points): 5 s on 4 vCPUs (AMD EPYC).", "Our DFT code, HSE06 single point (4 atoms, 245 k-points): 9 s on 16 vCPUs (AMD EPYC).", "Our DFT code, r²SCAN single point with band energies (4 atoms, 486 k-points, bands at 4 k-points): 3 s on 4 vCPUs (AMD EPYC).", "Our DFT code, r²SCAN DFPT Γ-point phonons, permittivity and Born charges with their ground state (4 atoms, 486 k-points, further k-points of its own for the field's response): 17 s on 4 vCPUs (AMD EPYC).", "pydefect, finite-size charge corrections, 42 runs: 2 to 4 s each on 4 vCPUs, summing to 1.7 min.", "Its runs, timed or not, include those on the perfect crystal, and the semilocal search for the defect's structures."]}}